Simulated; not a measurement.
{"formula": "C14H8N2", "space_group": "P2_1/c", "property": "electric field gradients and quadrupole couplings", "method": {"name": "r²SCAN+rVV10", "program": "dft", "known_error": "In our tests on 74 crystals, 83 quadrupole couplings of various elements lay typically 10% from the measured ones, and within 25% four times in five, though small ones can be far off."}, "notes": ["The gradients are for atoms at rest. Vzz is the tensor's principal value of largest size. A coupling is the size of eQVzz/h, for the isotope's tabulated quadrupole moment Q (Stone, IAEA, INDC(NDS)-0833, 2021). A site's number counts its element's sites in the structure's order.", "Our tests had no ²H, and no ¹⁴N in a molecule. Where water or a CH₃, NH₃ or NH₄ group turns, a measured coupling is an average, and can be far smaller.", "The remaining notes are on the crystal's structure and ground state.", "In a crystal of molecules, the gap in r²SCAN+rVV10 was typically 35 to 45% narrower than by G₀W₀ in our tests."], "caution": "The crystal's structure or ground state is in some doubt; see the notes after the results.", "structure": {"cell": {"a": 3.733, "b": 11.27, "c": 11.478, "beta": 94.28}, "sites": [["C", "4e", 0.0044, 0.1586, 0.4444], ["C", "4e", 0.0478, 0.5608, 0.9829], ["C", "4e", 0.0789, 0.7272, 0.5228], ["C", "4e", 0.1938, 0.5826, 0.8759], ["C", "4e", 0.2225, 0.7079, 0.4151], ["C", "4e", 0.2813, 0.6958, 0.842], ["C", "4e", 0.3153, 0.5917, 0.3803], ["H", "4e", 0.0325, 0.6527, 0.5793], ["H", "4e", 0.1162, 0.1466, 0.3609], ["H", "4e", 0.2445, 0.5114, 0.8165], ["H", "4e", 0.3996, 0.7088, 0.7596], ["N", "4e", 0.3939, 0.0023, 0.8504]], "relaxed_in": "r²SCAN+rVV10", "starting_structure": "a measured one from the Crystallography Open Database"}, "values": {"sites": {"C1": {"Vzz_1e21_V_per_m2": 2.8, "asymmetry": 0.12}, "C2": {"Vzz_1e21_V_per_m2": 2.98, "asymmetry": 0.34}, "C3": {"Vzz_1e21_V_per_m2": 3.23, "asymmetry": 0.28}, "C4": {"Vzz_1e21_V_per_m2": 3.14, "asymmetry": 0.11}, "C5": {"Vzz_1e21_V_per_m2": -2.09, "asymmetry": 0.19}, "C6": {"Vzz_1e21_V_per_m2": 3.11, "asymmetry": 0.26}, "C7": {"Vzz_1e21_V_per_m2": -3.76, "asymmetry": 0.07}, "H1": {"Vzz_1e21_V_per_m2": 2.79, "asymmetry": 0.07, "isotope": "2H", "quadrupole_coupling_size_MHz": 0.193, "highest_NQR_line_MHz": 0.148}, "H2": {"Vzz_1e21_V_per_m2": 2.91, "asymmetry": 0.08, "isotope": "2H", "quadrupole_coupling_size_MHz": 0.201, "highest_NQR_line_MHz": 0.155}, "H3": {"Vzz_1e21_V_per_m2": 2.91, "asymmetry": 0.07, "isotope": "2H", "quadrupole_coupling_size_MHz": 0.201, "highest_NQR_line_MHz": 0.154}, "H4": {"Vzz_1e21_V_per_m2": 2.86, "asymmetry": 0.05, "isotope": "2H", "quadrupole_coupling_size_MHz": 0.197, "highest_NQR_line_MHz": 0.151}, "N": {"Vzz_1e21_V_per_m2": -7.93, "asymmetry": 0.14, "Vzz_axis": "towards a neighbouring C", "isotope": "14N", "quadrupole_coupling_size_MHz": 3.92, "highest_NQR_line_MHz": 3.07}}}, "ground_state": {"method": "r²SCAN+rVV10", "program": "dft", "energy_above_hull_meV_per_atom": 253, "magnetic_order": "none"}, "notes_on_the_results": {"notes": ["Among the atoms of N, Vzz lies along 2 different directions.", "By Löwdin's projections, N's p orbital along the axis of Vzz holds 1.49 electrons, and the two across it 1.12 each on average. These counts move charge from anions to cations, so they compare only between sites with like neighbours, and to about 0.03 electron. In our tests such counts followed large changes of a gradient, but not always those of about 10%.", "The remaining notes are on the crystal's structure and ground state.", "The crystal's relaxation moved far from the starting structure.", "Its volume ends 7% smaller than in the measured structure from which it began. The calculation leaves out thermal and zero-point expansion.", "The crystal's relaxation began in space group P2_1 with 48 atoms in the primitive cell, and ended within 0.03 Å of the higher symmetry of space group P2_1/c."]}, "run_times": {"this_property": ["r²SCAN+rVV10 single point with electric field gradients (48 atoms, 90 k-points): 31 s on 16 vCPUs (Intel Xeon).", "r²SCAN+rVV10 single point (48 atoms, 90 k-points): 18 s on 16 vCPUs (AMD EPYC).", "Together these used 13 vCPU-minutes."]}}